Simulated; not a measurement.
{"formula": "RuSi", "space_group": "C2/m", "property": "Raman spectrum", "method": {"name": "harmonic modes at Γ, from force constants by perturbation theory in r²SCAN", "program": "The DFT code, with our own scripts for the modes and their symmetries", "known_error": "In our tests on 8 metals, half of 23 measured Raman lines were met within 2.1%, but three were 13 to 15% off."}, "notes": ["Only a few kinds of bond are examined in naming a mode's motion, so it may also stretch others.", "The lines' areas aren't calculated.", "The k-points can move a metal's low modes far: in our tests a denser mesh raised one by half in one metal, and made a large imaginary one real in another."], "caution": "Some of these results are doubtful; see the notes after them.", "values": {"lines_allowed_by_symmetry": 6, "strongest_line_cm-1": null, "strongest_line_percent_of_area": null, "strongest_line_efficiency_1e-9_per_cm_per_sr": null, "total_efficiency_1e-9_per_cm_per_sr": null, "lines": [{"frequency_cm-1": 175, "symmetry": "Bg", "kinetic_energy_and_motion": "Ru 98%"}, {"frequency_cm-1": 188, "symmetry": "Ag", "kinetic_energy_and_motion": "Ru 80%, Si 20%"}, {"frequency_cm-1": 225, "symmetry": "Ag", "kinetic_energy_and_motion": "Ru 65%, Si 35%"}, {"frequency_cm-1": 227, "symmetry": "Bg", "kinetic_energy_and_motion": "Si 98%"}, {"frequency_cm-1": 308, "symmetry": "Ag", "kinetic_energy_and_motion": "Si 67%, Ru 33%; stretches Ru–Si"}, {"frequency_cm-1": 373, "symmetry": "Ag", "kinetic_energy_and_motion": "Si 77%, Ru 23%; stretches Ru–Si"}], "optical_modes_by_where_symmetry_allows_them": {"Raman": "4Ag + 2Bg", "infrared": "Au + 2Bu"}}, "structure": {"cell": {"a": 8.761, "b": 2.862, "c": 4.217, "beta": 106.31}, "sites": [["Ru", "4i", 0.1184, 0, 0.2984], ["Si", "4i", 0.3755, 0, 0.1868]], "relaxed_in": "r²SCAN", "starting_structure": "a calculated one from the Alexandria database"}, "ground_state": {"method": "r²SCAN", "program": "dft", "energy_above_hull_meV_per_atom": 98, "magnetic_order": "none"}, "notes_on_the_results": {"notes": ["In r²SCAN the crystal has no gap, so any laser would be in resonance.", "A separate calculation of its harmonic spectrum, by frozen waves, found no imaginary mode at its own wavevectors.", "The remaining notes are on the crystal's structure and ground state.", "The crystal lies 98 meV per atom above another structure of this formula, one from the Materials Project in space group P2_13."]}, "run_times": {"this_property": ["r²SCAN DFPT Γ-point phonons with their ground state (4 atoms, 4,320 k-points): 5.6 min on 16 vCPUs (Intel Xeon)."]}}